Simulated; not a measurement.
{"formula": "Yb4Mg3H14", "space_group": "P-62m", "property": "electric field gradients and quadrupole couplings", "method": {"name": "r²SCAN", "program": "dft", "known_error": "In our tests on 74 crystals, 83 quadrupole couplings of various elements lay typically 10% from the measured ones, and within 25% four times in five, though small ones can be far off."}, "notes": ["The gradients are for atoms at rest. Vzz is the tensor's principal value of largest size. A coupling is the size of eQVzz/h, for the isotope's tabulated quadrupole moment Q (Stone, IAEA, INDC(NDS)-0833, 2021). A site's number counts its element's sites in the structure's order.", "Spin–orbit coupling is left out, which can move the gradients at and beside Yb. In our tests it moved some heavy elements' by next to nothing, and Bi's in Bi₂Se₃ by over half.", "Our tests had no ²H.", "The remaining notes are on the crystal's structure and ground state.", "r²SCAN binds trivalent Yb too weakly, by about 0.6 eV for each Yb atom beyond its usual error, and divalent YbCl₂ by 0.4, in our tests against measurement.", "r²SCAN puts ytterbium's filled 4f states too high, so the real gap may be much wider than r²SCAN's.", "With spin–orbit coupling a gap in r²SCAN is usually too narrow, so it needn't be nearer the real one than the gap without."], "caution": "Some of these results are doubtful; see the notes after them.", "values": {"sites": {"Yb1": {"Vzz_1e21_V_per_m2": null}, "Yb2": {"Vzz_1e21_V_per_m2": null}, "Mg": {"Vzz_1e21_V_per_m2": 1.66, "asymmetry": 0.57, "Vzz_axis": "at right angles to c", "isotope": "25Mg", "quadrupole_coupling_size_MHz": 7.98, "highest_NQR_line_MHz": 2.27}, "H1": {"Vzz_1e21_V_per_m2": -0.79, "asymmetry": 0.0, "isotope": "2H", "quadrupole_coupling_size_MHz": 0.054, "highest_NQR_line_MHz": 0.041}, "H2": {"Vzz_1e21_V_per_m2": 0.171, "asymmetry": 0.01, "isotope": "2H", "quadrupole_coupling_size_MHz": 0.012, "highest_NQR_line_MHz": 0.009}, "H3": {"Vzz_1e21_V_per_m2": -0.195, "asymmetry": 0.79, "isotope": "2H", "quadrupole_coupling_size_MHz": 0.013, "highest_NQR_line_MHz": 0.013}, "H4": {"Vzz_1e21_V_per_m2": 0.25, "asymmetry": 0.17, "isotope": "2H", "quadrupole_coupling_size_MHz": 0.017, "highest_NQR_line_MHz": 0.014}}}, "structure": {"cell": {"a": 6.115, "c": 6.712}, "sites": [["Yb", "2c", "1/3", "2/3", 0], ["Yb", "2e", 0, 0, 0.2339], ["Mg", "3g", 0.4383, 0, 0.5], ["H", "2d", "1/3", "2/3", 0.5], ["H", "3f", 0.7367, 0, 0], ["H", "3g", 0.7739, 0, 0.5], ["H", "6i", 0.382, 0, 0.2163]], "relaxed_in": "r²SCAN", "starting_structure": "a calculated one from the Materials Project"}, "ground_state": {"method": "r²SCAN", "program": "dft", "energy_above_hull_meV_per_atom": 14, "magnetic_order": "none"}, "notes_on_the_results": {"notes": ["In 10²¹ V/m², Vzz comes out as +15.3 (asymmetry 0.00) at Yb1 and −5.08 (asymmetry 0.00) at Yb2. That isn't given as a value, since the f shell may be partly filled, and this calculation can't be relied on for which of its orbitals are filled."]}, "run_times": {"this_property": ["r²SCAN single point with electric field gradients (21 atoms, 6×6×6 k-mesh): 31 s on 4 vCPUs (AMD EPYC)."]}}